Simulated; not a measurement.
{"molecule": "IrCp(OH2)", "what": "The cross section and rate for the ionisation of aqua(cyclopentadienyl)iridium by electrons, with its polarisability, in the gas", "formula": "C5H7IrO", "ligands": {"Cp": "cyclopentadienyl", "OH2": "aqua"}, "about": "Each species is calculated as one molecule in vacuum, in its lowest form found. Molecules are chosen to fill series, and some have never been made.", "series": ["The ions of MCp(OH2), in the gas", "The ions of IrCpL (L neutral), in the gas"], "method": {"structure": "The lowest form found of the neutral, a triplet, from starts that the learned potential OrbMol-v2 proposed. It was relaxed in ωB97X-D3(BJ), in PySCF.", "cross_section": "The binary-encounter-Bethe (BEB) model of Kim and Rudd (Phys. Rev. A 50, 3954), a formula with no fitted constant, on the binding and kinetic energies of Hartree–Fock orbitals from PySCF 2.15.1. Those are in def2-TZVP. The level with the largest share (87%) of the orbital that ωB97X-D3(BJ)'s ion lacks is moved to ωB97M-V's vertical ionisation energy, as is any that lies above that, and the others keep Hartree–Fock's energies, which are often too deep. The rates depend strongly on those levels, so they're rougher than the peak. It's the total over all the ions that a collision gives, but leaves out excitation followed by autoionisation. Orbitals of like energies are listed together. Atoms beyond Ne have that basis uncontracted, and SBKJC core potentials, after Huo and Kim (Chem. Phys. Lett. 319, 576). Ionisation from those cores is left out.", "on_G₀W₀'s_levels": "The same sum, on ωB97X-D3(BJ)'s orbitals in that basis, with their binding energies from PySCF's G₀W₀ (density-fitted, by analytic continuation), and with no level moved. Each estimates a band of the photoelectron spectrum, without spin–orbit coupling, though beyond about 20 eV a real band often breaks up into satellites. Levels that DFT puts deeper than 40 eV only keep DFT's energies, and are marked so. A level's make-up is Löwdin's, in the free atoms' orbitals. Each spin has levels of its own, which only roughly stand for the ion's multiplets.", "dipole_and_polarisability": "ωB97M-V without its VV10 term, in PySCF, with all electrons in x2c-TZVPPall and diffuse functions. The polarisability is the electronic part alone, from the dipole in small static fields."}, "checks_against_measurements": ["On 1 measured peak cross section of a transition metal's compound, BEB on Hartree–Fock's levels is off by 0.30 Å² (2.0%), but that is too few to judge. BEB on G₀W₀'s levels is off by 9.7%.", "The rates, and the cross sections away from the peak, aren't checked.", "On 23 measured first photoelectron bands of transition metals' compounds (mostly closed shells), G₀W₀ is off by a mean of 0.25 eV (2.6%) and at most 0.7 eV, which passes the limit of 5% that was set beforehand. Their deeper levels aren't checked.", "On 16 measured polarisabilities (of hydrides, halides, three metallocenes and OsO4), ωB97M-V is off by a mean of 0.31 Å³ (3.6%), which passes the limit of 6% that was set beforehand, as do its trends. It had no case like this one, so this counts as unchecked."], "doubts": ["Some of these results are doubtful; see the notes after them."], "vertical_ionisation_energy_eV": {"ωB97M-V": 5.91, "PBE0-D3(BJ)": 5.9, "r²SCAN-D4": 5.92, "B2GP-PLYP-D3(BJ)": 5.84, "CCSD(T)": 5.86}, "Hartree–Fock_orbitals_[binding_eV,kinetic_eV,electrons]": [[6.5, 30.5, 1], [6.6, 39.0, 1, "moved to the ionisation energy"], [8.3, 52.6, 2], [9.1, 49.9, 1], [9.3, 52.3, 1], [9.5, 37.0, 2], [9.7, 55.6, 1], [9.9, 55.3, 1], [11.1, 46.8, 1], [11.7, 49.2, 1], [14.0, 36.3, 4], [14.1, 28.7, 1], [14.4, 29.7, 1], [14.9, 34.0, 3], [15.2, 34.8, 1], [16.5, 58.5, 2], [18.4, 54.9, 2], [19.1, 28.0, 2], [19.8, 35.6, 4], [21.5, 49.2, 2], [25.9, 41.1, 4], [31.6, 38.1, 2], [38.8, 71.7, 2], [63.3, 60.2, 3], [65.7, 59.9, 2], [67.1, 59.6, 1], [112.1, 45.6, 2], [305.5, 435.9, 10], [561.7, 794.4, 2]], "BEB_cross_section_Å²": {"8 eV": 0.699, "10 eV": 1.85, "12 eV": 3.49, "15 eV": 5.85, "20 eV": 9.92, "30 eV": 15.8, "50 eV": 20.4, "70 eV": 21.2, "100 eV": 20.5, "200 eV": 16.3, "500 eV": 9.59, "1000 eV": 5.82}, "its_peak": {"eV": 71, "Å²": 21.2}, "BEB_rate_coefficient_for_Maxwellian_electrons_m³_per_s": {"kT = 2 eV": {"value": 2.3e-15, "with_the_methods'_highest_and_lowest_ionisation_energies": [2.3e-15, 2.3e-15]}, "kT = 3 eV": {"value": 1e-14, "with_the_methods'_highest_and_lowest_ionisation_energies": [1e-14, 1.1e-14]}, "kT = 5 eV": {"value": 4.5e-14, "with_the_methods'_highest_and_lowest_ionisation_energies": [4.5e-14, 4.5e-14]}, "kT = 10 eV": {"value": 1.8e-13, "with_the_methods'_highest_and_lowest_ionisation_energies": [1.8e-13, 1.8e-13]}}, "on_G₀W₀'s_levels": {"G₀W₀_levels_[binding_eV,kinetic_eV,electrons,make-up]": [[5.8, 45.5, 1, "53% C 2p, 41% Ir 5d"], [6.1, 36.2, 1, "41% C 2p, 30% Ir 5d"], [6.7, 53.5, 1, "89% Ir 5d"], [6.9, 52.8, 1, "87% Ir 5d"], [7.4, 53.4, 2, "87% Ir 5d"], [7.6, 54.0, 1, "90% Ir 5d"], [7.8, 53.9, 1, "85% Ir 5d"], [9.2, 36.7, 2, "74% C 2p, 22% Ir 5d"], [9.9, 43.4, 2, "55% C 2p, 40% Ir 5d"], [12.8, 31.4, 1, "79% C 2p"], [12.8, 36.9, 4, "77% C 2p"], [13.5, 33.6, 3, "67% C 2p, 22% H 1s"], [13.5, 38.2, 2, "62% C 2p"], [14.6, 54.5, 2, "74% O 2p"], [16.7, 55.8, 2, "74% O 2p"], [17.2, 27.5, 2, "51% C 2p, 29% H 1s"], [17.6, 36.5, 4, "48% C 2p, 26% C 2s"], [20.4, 50.4, 2, "70% O 2p, 27% H 1s"], [22.2, 42.0, 4, "55% C 2s, 29% C 2p"], [26.6, 38.7, 2, "62% C 2s, 25% C 2p"], [34.0, 72.3, 2, "71% O 2s, 24% H 1s"], [57.5, 60.6, 5, "99% Ir 5p", "DFT's"], [59.1, 60.1, 1, "98% Ir 5p", "DFT's"], [100.9, 46.7, 2, "98% Ir 5s", "DFT's"], [279.5, 435.5, 10, "99% C 1s", "DFT's"], [525.2, 793.9, 2, "100% O 1s", "DFT's"]], "BEB_cross_section_Å²": {"8 eV": 1.23, "10 eV": 3.23, "12 eV": 5.35, "15 eV": 8.55, "20 eV": 13.5, "30 eV": 20.2, "50 eV": 25.0, "70 eV": 25.6, "100 eV": 24.5, "200 eV": 19.1, "500 eV": 11.2, "1000 eV": 6.74}, "its_peak": {"eV": 66, "Å²": 25.6}, "BEB_rate_coefficient_for_Maxwellian_electrons_m³_per_s": {"kT = 2 eV": 3.6e-15, "kT = 3 eV": 1.6e-14, "kT = 5 eV": 6.4e-14, "kT = 10 eV": 2.3e-13}, "agreement": "Its first level, at 5.80 eV, is 3% below ωB97M-V's vertical ionisation energy without its spin–orbit shift. Its peak is 21% above that on Hartree–Fock's levels, and its rate at kT = 3 eV is 52% above theirs."}, "in_ωB97M-V": {"dipole_moment_D": 3.74, "mean_polarisability_Å³": 15.6}, "atoms_in_ωB97X-D3(BJ)_Å": "Ir 0.000 0.000 0.000; C 1.573 0.151 1.448; C 1.431 1.486 0.930; C 1.752 1.450 -0.460; C 2.120 0.117 -0.815; C 1.999 -0.699 0.362; H 1.464 -0.148 2.490; H 1.144 2.368 1.500; H 1.721 2.303 -1.139; H 2.452 -0.220 -1.797; H 2.264 -1.753 0.442; O -1.833 0.371 -1.141; H -2.285 -0.472 -1.281; H -1.578 0.689 -2.017", "notes_on_the_results": {"doubts": ["The methods disagree on the spin of IrCp(OH2): the singlet is lower in B2GP-PLYP-D3(BJ), by up to 0.04 eV. The relaxed IrCp(OH2) is taken as the triplet in every method."]}, "run_times": ["ωB97X-D3(BJ) relaxations of a neutral species, with its vibrations, and its single points in four functionals and with spin–orbit coupling, and its ions at that structure, its Hartree–Fock orbitals and its dipole in small fields, in PySCF (14 atoms): 1,612 s on 8 vCPUs (AMD EPYC).", "ωB97X-D3(BJ) single points of a neutral and its cation, with the neutral's Hartree–Fock orbitals and G0W0 levels, in PySCF (14 atoms): 133 s on 8 vCPUs (Intel Xeon)."]}